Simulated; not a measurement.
{"formula": "Cu2CdGeTe3S", "space_group": "Cm", "property": "relaxed structure and formation energy", "method": {"name": "r²SCAN+rVV10", "program": "dft", "known_error": "On compounds with a large volume per atom in our tests, it missed measured formation enthalpies by 0.06 eV per atom and volumes by 1.7% on average. Its competing phases and elements may have used any of our builds. Put on one zero, their energies agreed within 0.13 meV per atom in nine of ten, but about one magnetic run in fifty ended in another state."}, "notes": ["A learned potential took the relaxation's first steps, and DFT finished it. No distortion of lower symmetry was looked for, except any that an order of spins or orbitals brings, so the crystal may be unstable against one.", "The values with spin–orbit coupling rest on a further run, with no atom moved. All the others leave it out.", "The hull is built from a list of measured and predicted phases of these elements, in the same method. Most of those were relaxed by a learned potential and then loosely by DFT, which in a few left the potential's cell as it was.", "In our tests the cohesive energies of 22 transition metals missed by 0.4 eV per atom on average, and a compound carries its elements' errors in proportion.", "A label such as Te1 counts that element's sites, in the structure's order.", "The formation energy is relative to fcc Cu, hcp Cd, diamond Ge, trigonal Te and orthorhombic S₈.", "Our list of phases has no other structure of this formula, so none was compared.", "Its two gaps alone don't show whether spin–orbit coupling has inverted the bands.", "r²SCAN+rVV10 puts Cu's and Ag's filled d levels too high, so such a compound's gap is typically 0.6 to 1.1 eV too narrow, and can close."], "caution": "Some of these results are doubtful; see the notes after them.", "structure": {"cell": {"a": 8.445, "b": 8.477, "c": 7.086, "beta": 125.56}, "sites": [["Cu", "4b", 0, 0.2242, 0], ["Cd", "2a", 0.4713, 0, 0.4572], ["Ge", "2a", 0.0076, 0, 0.4664], ["Te", "2a", 0.6253, 0, 0.1921], ["Te", "4b", 0.1309, 0.2377, 0.7524], ["S", "2a", 0.0962, 0, 0.2144]], "relaxed_in": "r²SCAN+rVV10", "before_relaxation": {"source": "a calculated one from the Open Quantum Materials Database", "space_group": "Cm", "cell": {"a": 8.577, "b": 8.588, "c": 7.185, "beta": 125.59}, "sites": [["Cu", "4b", 0, 0.2267, 0], ["Cd", "2a", 0.4694, 0, 0.4649], ["Ge", "2a", 0.0053, 0, 0.4644], ["Te", "2a", 0.6226, 0, 0.1964], ["Te", "4b", 0.1316, 0.2367, 0.755], ["S", "2a", 0.0933, 0, 0.2111]]}}, "values": {"formation_energy_eV_per_atom": -0.258, "energy_above_hull_meV_per_atom": 34, "cohesive_energy_eV_per_atom": 3.29, "band_gap_eV": 0.21, "gap_is_direct": false, "least_direct_gap_eV": 0.26, "density_g_per_cm3": 5.85, "volume_Å3_per_atom": 25.79, "magnetic_order": "none", "formation_energy_with_spin_orbit_eV_per_atom": -0.252, "band_gap_with_spin_orbit_eV": 0.13, "least_direct_gap_with_spin_orbit_eV": 0.22, "dimensions_of_bonding": 3, "is_polar": true, "nearest_neighbours_Å": {"Cu–S": 2.27, "Ge–S": 2.3, "Cu–Te": 2.56, "Cd–S": 2.58}, "neighbours": {"Cu": "1 S at 2.27 Å and 3 Te (2 at 2.56 and 1 at 2.60 Å) [CuSTe₃ tetrahedron, angles 96 to 122°]", "Cd": "1 S at 2.58 Å and 3 Te (2 at 2.80 and 1 at 2.84 Å) [CdSTe₃ tetrahedron, angles 105 to 115°]", "Ge": "1 S at 2.30 Å and 3 Te (2 at 2.61 and 1 at 2.63 Å) [GeSTe₃ tetrahedron, angles 101 to 116°]", "Te1": "2 Cu at 2.60 Å, 1 Ge at 2.63 Å and 1 Cd at 2.84 Å", "Te2": "2 Cu at 2.56 Å, 1 Ge at 2.61 Å and 1 Cd at 2.80 Å", "S": "2 Cu at 2.27 Å, 1 Ge at 2.30 Å and 1 Cd at 2.58 Å"}, "shortest_distances_of_other_pairs_Å": {"Cu–Ge": 3.78, "Cu–Cu": 3.8, "Cu–Cd": 3.87, "Cd–Ge": 3.95}, "lowest_mixture_of_other_formulas": [{"formula": "Cu3GeTe4", "space_group": "I-42m", "share_of_atoms": 0.429, "formation_energy_eV_per_atom": -0.117, "structure_is_by_analogy": true}, {"formula": "CdTe", "space_group": "F-43m", "share_of_atoms": 0.25, "formation_energy_eV_per_atom": -0.517, "structure_is_from": "the Materials Project"}, {"formula": "Cu5Ge2S7", "space_group": "C2", "share_of_atoms": 0.25, "formation_energy_eV_per_atom": -0.43, "structure_is_by_analogy": true}, {"formula": "GeTe", "space_group": "R-3m", "share_of_atoms": 0.071, "formation_energy_eV_per_atom": -0.069, "structure_is_from": "Alexandria"}], "energy_above_that_mixture_meV_per_atom": 34}, "notes_on_the_results": {"notes": ["With a gap as narrow as this crystal's, r²SCAN+rVV10 can put the wrong valley lowest, as it does in Ge.", "Through its 3 Te and 1 S, Cu shares corners with 4 Cu (Cu–S/Te–Cu 112 to 128°), 4 Cd and 4 Ge. Through its 3 Te and 1 S, Cd shares corners with 8 Cu and 4 Ge. Through its 3 Te and 1 S, Ge shares corners with 8 Cu and 4 Cd.", "No moments survive from a start with parallel spins.", "The band gap is indirect, from Γ to the zone-boundary point k = (1, 0, −0.5). The least direct gap lies at Γ. Here k is in the reciprocal axes of the conventional cell."]}, "run_times": {"relaxation_and_ground_state": ["The learned potential PET-MAD, first guess at the structure, which DFT may not use (8 atoms): 9 s on 4 vCPUs (AMD EPYC).", "r²SCAN+rVV10 single point, 5 runs (8 atoms): from 9 s (60 k-points) to 34 s (200 k-points) on 4 vCPUs (AMD EPYC), summing to 89 s.", "r²SCAN+rVV10 single point (8 atoms, 256 k-points): 10 s on 16 vCPUs (AMD EPYC).", "r²SCAN+rVV10 relaxation (8 atoms, 100 k-points, 6 steps): 12 s on 16 vCPUs (AMD EPYC).", "r²SCAN+rVV10 single point with band energies (8 atoms, 120 k-points, bands at 172 k-points): 15 s on 16 vCPUs (AMD EPYC).", "r²SCAN+rVV10 single point with band energies (8 atoms, 120 k-points, bands at 10 k-points): 16 s on 4 vCPUs (AMD EPYC).", "r²SCAN+rVV10+SOC single point with band energies, 2 runs (8 atoms, 60 k-points): 15 s (bands at 9 k-points) and 31 s (with a search for the band edges over many further k-points) on 16 vCPUs (AMD EPYC).", "Together these used 30 vCPU-minutes."]}}